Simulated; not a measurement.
{"fragment": "NiI", "formula": "NiI", "face": "Ni(111)", "about": "Part of a network of reactions for the thermal atomic layer deposition of Ni on itself. The slab was cut from the crystal at rev-vdW-DF2's lattice (a = 3.497 Å), and is 6.1 Å thick, with its lowest 50% of atoms held. It's a magnet in rev-vdW-DF2, with up to 0.7 μB on an atom, and the learned potentials that proposed its structures take no spin. In rev-vdW-DF2's tests of this slab with Cl, CO and an adatom, a finer k-mesh than the energies' moved an energy of adsorption by up to 0.01 eV (0.8%), a wider cell (where the site was the same) by 0.007 eV (0.4%), and more held layers by 0.01 eV (0.6%), where the percentages are of those energies' mean size. r²SCAN+rVV10 makes the clean slab a stronger magnet than rev-vdW-DF2 does (0.81 μB an atom against 0.65), and can stand apart on it: counted from CH₄ and H₂, it puts a C atom 0.48 eV higher, against at most 0.13 on the pure metals without spin.", "method": "Plane-wave PAW DFT. rev-vdW-DF2 made the structures and vibrations, from starts that learned potentials proposed, and r²SCAN+rVV10, optB88-vdW and RPBE are single points on those structures. optB88-vdW is close kin to rev-vdW-DF2, so their agreement shows little, and RPBE has no dispersion, so it binds large fragments too weakly. A star marks what is adsorbed. Each fragment is alone in its cell on a clean face, where a film that grows is crowded and rough. Energies are electronic, with no zero-point energy unless they say so. The slab is Ni64, with its lowest 32 atoms held, in a cell of 0.85 nm² by 22.5 Å, with a dipole correction. Its k-mesh is 2×2 shifted for structures and 3×3 shifted for energies, which are extrapolated from a Gaussian smearing of 0.2 eV. Each energy had a search for lower electronic states. rev-vdW-DF2's also tested for a magnet, and the other methods have spin only where it found one. Free molecules and solids were relaxed in rev-vdW-DF2 too, in cells and meshes of their own, and each method has one cutoff for them and the slab. Atoms count as bonded within 1.22 times the sum of their covalent radii plus 0.1 Å, and hollows of different stacking aren't told apart. Wavenumbers are with the slab held still, so by the reduced mass the stretch of a bond to one of its atoms is too low, by up to about half where that atom is much the lighter.", "search": "The learned potential PET-MAD relaxed 40 starts, which were made by docking it at random sites. It then tried 16 changes to the lowest. Another learned potential relaxed 48 more starts. DFT relaxed 4 of the proposed structures.", "known_errors": ["Against 9 binding energies of H, O and small molecules on Ru, Rh and Ir, derived from measurements, the mean absolute error was 0.33 eV (29% of the mean size) in rev-vdW-DF2, 0.49 (43%) in r²SCAN+rVV10, 0.33 (29%) in optB88-vdW and 0.29 (25%) in RPBE. In rev-vdW-DF2, all of them were too strong. RPBE's error is mostly that of NH₃ and two alkanes, which it binds too weakly or not at all. In rev-vdW-DF2, 7 differences between them of over 0.2 eV (0.61 on average) were 25% off, and 100% had the right sign. So rev-vdW-DF2 missed our pass mark (0.2 eV and 25%, with differences under 50% off and 85% right in sign). Trends between faces are barely tested. No measured case had a halogen, a precursor or a large ligand, or was on Mo or a compound.", "In all 26 whole reactions that were checked against tabulated enthalpies (of metal halides, carbonyls and RuO₄), all four methods put the way from the gaseous precursor to the film too far uphill, by a mean 1.6 to 1.9 eV a molecule (47% to 57% of the mean size). Their spread doesn't show this error, and how it's shared among the steps is unknown.", "A random 75 early fragments were searched again, about three times as hard and from another seed. In rev-vdW-DF2 that found a state over 0.1 eV lower (3% of a mean formation energy) in 6 of them, by at most 0.8 eV. The larger ones among them had had about 50 to 65 starts on PET-MAD, where later ones have 112."], "first_starts_that_became_something_else_on_PET-MAD": {"Ni* + I*": 1}, "formation_energy_eV": {"reaction": "Ni(solid) + HI(g) → NiI* + 0.5 H2(g)", "rev-vdW-DF2": -0.94, "r²SCAN+rVV10": -1.07, "optB88-vdW": -1.0, "RPBE": -0.46, "range": "0.61 eV, 70% of their mean size (0.13 eV without RPBE)", "signs": "agree"}, "in_rev-vdW-DF2": {"bonded": "Ni to 3 Ni; I to 3 Ni", "bonds_to_the_slab_Å": {"Ni1–Ni(s)": [2.29, 2.3, 2.38], "I2–Ni(s)": [2.6, 2.66, 2.92]}, "own_bonds_Å": {"Ni1–I2": 2.54}, "bader_charge_e": -0.04, "bader_charges_e": {"Ni1": 0.13, "I2": -0.17}, "work_function_eV": {"clean": 5.33, "with_it": 4.79}, "d_band_centre_of_the_bonded_atoms_when_clean_eV": -1.46, "moment_of_the_cell_μB": {"clean": 41.45, "with_it": 41.9}, "largest_move_of_a_slab_atom_Å": 0.08, "wavenumbers_cm-1": "37 48 89 101 160 205", "poses_and_their_eV_above_it_on_the_structures_mesh": [["Ni to 3 Ni; I to 3 Ni", 0.0], ["Ni to 3 Ni; I to 2 Ni", 0.01], ["Ni to 3 Ni; I to 3 Ni", 0.08]], "structure_Å": "Ni1 0.00 0.00 1.80; I2 1.37 -2.07 2.32; Ni(s) -0.16 -1.34 -0.06; Ni(s) -1.37 0.84 0.03; Ni(s) 1.14 0.86 -0.01; Ni(s) 1.12 -3.47 0.07; Ni(s) 2.39 -1.29 0.06"}, "run_times": ["a search for a fragment's poses with the learned potential PET-MAD (66 atoms): 143 s on 16 vCPUs (AMD EPYC).", "relaxations with a learned potential, and not DFT (66 atoms): 3 s on one shared H100.", "rev-vdW-DF2 relaxation of a slab, 5 runs (64 to 66 atoms): 78 to 394 s each on 16 vCPUs (AMD EPYC, Intel Xeon).", "rev-vdW-DF2 single point on a slab, with a search for lower electronic states, 4 runs (64 to 66 atoms): 105 to 224 s each on 16 vCPUs (AMD EPYC, Intel Xeon).", "r²SCAN+rVV10 single point on a slab, with a search for lower electronic states, 2 runs (64 to 66 atoms): 550 to 583 s each on 16 vCPUs (AMD EPYC, Intel Xeon).", "optB88-vdW single point on a slab, with a search for lower electronic states, 2 runs (64 to 66 atoms): 158 to 200 s each on 16 vCPUs (AMD EPYC).", "RPBE single point on a slab, with a search for lower electronic states, 2 runs (64 to 66 atoms): 101 to 316 s each on 16 vCPUs (AMD EPYC, Intel Xeon).", "rev-vdW-DF2 force constants of an adsorbate by finite differences in the DFT code (66 atoms): 261 s on 16 vCPUs (AMD EPYC)."]}